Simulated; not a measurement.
{"material": "amorphous Al₆₄Zn₂₉Ca₇ oxide", "family": "silicate glasses and oxynitrides", "design": {"base": "Al", "second": "Ca", "second_percent": 7, "third": "Zn", "third_percent": 29, "fourth": null, "fourth_percent": 0, "nitrogen": 0}, "nominal_atomic_percent": {"Al": 27.59, "Ca": 3.02, "O": 56.9, "Zn": 12.5}, "method": "One cell of this glass, which learned potentials quenched from the melt and DFT then relaxed. One cell's values scatter about the glass's. Springs kept the hot anions from pairing. So fast a quench leaves more disorder than a real glass has, and the composition may really crystallise or unmix. VASP then calculated the cells in r²SCAN+rVV10 at one k-point, without spin. A cell counts as relaxed if no force is over 0.15 eV/Å. A learned potential proposes how the ions follow a strain or a field, and directions in which it slides are pinned. That can leave one cell's modulus a fifth too high. The moduli are Voigt's averages, an upper bound. Neighbours are counted within 1.32 times the cation's usual distance to its three nearest anions, and their means are over the cations. The mean bond length averages each kind of bond's median. The formation energy is from the elements' crystals and molecules, whose runs had their own cutoff and k-meshes, with no correction. The electrons' responses are plain r²SCAN's. The spectrum is of independent electrons on a finer mesh, with the empty bands raised by HSE06's shift. Tauc's line is fitted where α is 30,000 to 200,000 per cm, and no gap is given where it ends well below the cells' lowest transitions. The index is at 633 nm, from ε∞ in a finite field, with that spectrum's dispersion.", "check_against_measurements": {"summary": "Against measurements on dense films and bulk glasses of oxides and oxynitrides, this method's mean error, and its root-mean-square error in a change, were: density 1% low and 5% (45 cases); Young's modulus 18% low and 21% (29 cases); index 1% high and 3% (34 cases); dielectric constant κ 3% low and 37% (76 cases); Tauc gap 13% low and 23% (31 cases, and 1 with no value). Over amorphous materials of all sorts, they were 1% high and 2% for 50 bond lengths, and 1% high and 13% for 53 coordination numbers. No formation energy or thermal conductivity was compared.", "properties": {"density": {"bar": "met", "least_change_taken_as_resolved": "12%"}, "Young's modulus": {"bar": "missed, with an error in a change of 21% (23% among films), against a bar of 11% and 64% for predicting no change", "least_change_taken_as_resolved": "26%"}, "refractive index": {"bar": "missed, with an error in a change of 4.1% among films, against a bar of 3.5% and 19% for predicting no change", "least_change_taken_as_resolved": "7%"}, "dielectric constant κ": {"bar": "missed, with an error in a change of 37% (45% among films), against a bar of 15% and 90% for predicting no change", "least_change_taken_as_resolved": "45%"}, "Tauc gap": {"bar": "missed, with an error in a change of 23%, against a bar of 9% and 39% for predicting no change", "least_change_taken_as_resolved": "26%"}, "mean bond length": {"bar": "missed, with an error in a change of 2.7% among films, against a bar of 2% and 22% for predicting no change", "least_change_taken_as_resolved": "4%"}, "mean coordination number": {"bar": "missed, with an error in a change of 13% (15% among films), against a bar of 10% and 69% for predicting no change", "least_change_taken_as_resolved": "17%"}}}, "atoms_in_the_cell": {"Al": 28, "Ca": 3, "O": 58, "Zn": 13}, "density_g_per_cm3": 3.623, "youngs_modulus_gpa": 123.025, "mean_coordination": 4.386, "mean_bond_length_angstrom": 1.896, "formation_energy_ev_per_atom": -2.814, "static_dielectric_constant": 8.499, "refractive_index": 1.724, "tauc_gap_ev": 3.806, "bulk_modulus_gpa": 108.817, "shear_modulus_gpa": 46.9, "electronic_dielectric_constant": 2.913, "hse06_gap_between_levels_at_gamma_ev": 4.102, "failures": [], "structure_from_the_learned_potential": {"cubic_cell_side_angstrom": 10.687, "positions_angstrom": {"Al": [[5.119, 2.014, 2.672], [10.569, 1.247, 10.099], [6.043, 4.933, 2.28], [2.655, 1.234, 3.413], [6.973, 9.353, 10.285], [7.676, 1.086, 9.772], [4.664, 3.865, 7.439], [3.689, 0.91, 6.336], [9.614, 2.19, 5.094], [9.228, 5.051, 2.168], [4.159, 10.664, 0.652], [0.621, 6.617, 0.435], [4.069, 7.085, 6.612], [6.858, 3.759, 5.892], [9.277, 0.198, 7.271], [7.853, 6.4, 4.506], [10.557, 7.644, 3.231], [3.88, 4.09, 4.406], [0.948, 4.295, 3.926], [5.636, 6.663, 8.68], [5.154, 7.6, 3.636], [0.212, 2.08, 2.377], [1.327, 9.762, 1.174], [9.503, 4.799, 6.544], [1.179, 6.444, 7.999], [7.603, 3.964, 8.687], [5.311, 2.874, 10.427], [3.089, 5.204, 9.777]], "Ca": [[1.166, 3.077, 7.37], [1.264, 9.907, 6.087], [3.182, 8.73, 8.914]], "O": [[7.065, 2.734, 9.933], [5.326, 0.448, 6.163], [5.191, 4.057, 5.55], [4.081, 7.653, 2.245], [9.62, 1.522, 3.493], [0.767, 7.367, 9.48], [7.949, 10.418, 6.183], [6.225, 9.02, 3.775], [2.068, 5.578, 0.516], [9.687, 5.91, 0.677], [7.977, 5.104, 5.711], [1.232, 1.912, 9.287], [6.654, 1.273, 3.113], [5.449, 3.202, 1.447], [2.931, 10.578, 7.623], [8.101, 7.725, 5.58], [9.23, 6.365, 3.388], [6.395, 3.369, 7.548], [2.769, 9.762, 0.184], [1.162, 6.061, 3.264], [8.581, 8.515, 10.569], [3.483, 2.515, 7.178], [9.955, 2.005, 0.859], [2.353, 4.674, 5.082], [0.061, 10.233, 0.005], [4.326, 3.926, 9.42], [2.367, 7.437, 7.107], [9.383, 9.07, 3.064], [10.161, 9.356, 7.563], [4.485, 1.312, 10.231], [4.065, 2.392, 3.978], [6.847, 10.478, 8.918], [4.306, 4.919, 2.929], [9.214, 1.012, 8.903], [6.309, 7.862, 9.758], [2.625, 0.499, 4.994], [6.344, 5.958, 0.929], [9.183, 3.847, 7.951], [5.145, 8.134, 7.502], [1.616, 2.686, 3.347], [4.048, 6.693, 9.699], [10.396, 1.165, 6.306], [10.491, 6.176, 6.955], [4.021, 0.701, 2.226], [7.731, 0.227, 0.649], [10.47, 3.788, 5.387], [0.742, 8.072, 1.594], [1.924, 4.959, 8.475], [5.541, 9.592, 0.715], [1.338, 0.449, 2.301], [7.898, 2.487, 5.363], [6.356, 6.253, 3.649], [7.112, 5.609, 8.934], [0.548, 8.113, 4.843], [4.69, 5.66, 7.424], [7.716, 4.151, 2.443], [10.43, 3.909, 2.628], [3.965, 7.301, 4.918]], "Zn": [[9.827, 7.886, 6.281], [6.404, 10.186, 2.328], [2.028, 6.761, 4.925], [2.903, 6.106, 2.221], [6.207, 9.757, 7.193], [8.082, 9.298, 4.483], [6.75, 0.956, 5.085], [2.994, 1.341, 8.968], [8.219, 2.25, 2.269], [7.875, 6.563, 10.555], [10.094, 8.81, 9.407], [9.201, 9.772, 1.345], [5.056, 7.393, 0.633]]}}, "structure_relaxed_by_dft": {"cubic_cell_side_angstrom": 10.674, "positions_angstrom": {"Al": [[5.11, 2.014, 2.676], [10.566, 1.246, 10.087], [6.034, 4.931, 2.275], [2.649, 1.225, 3.403], [6.962, 9.349, 10.272], [7.675, 1.096, 9.76], [4.66, 3.86, 7.424], [3.681, 0.902, 6.318], [9.603, 2.18, 5.085], [9.212, 5.043, 2.172], [4.157, 10.648, 0.649], [0.621, 6.599, 0.435], [4.066, 7.069, 6.598], [6.853, 3.757, 5.883], [9.273, 0.203, 7.266], [7.835, 6.397, 4.503], [10.54, 7.634, 3.222], [3.871, 4.083, 4.406], [0.946, 4.286, 3.921], [5.631, 6.653, 8.666], [5.141, 7.6, 3.633], [0.215, 2.077, 2.369], [1.33, 9.743, 1.168], [9.497, 4.792, 6.528], [1.179, 6.431, 7.988], [7.607, 3.966, 8.678], [5.314, 2.874, 10.416], [3.084, 5.19, 9.762]], "Ca": [[1.148, 3.063, 7.368], [1.267, 9.882, 6.084], [3.183, 8.723, 8.892]], "O": [[7.067, 2.745, 9.926], [5.315, 0.429, 6.161], [5.19, 4.058, 5.539], [4.06, 7.66, 2.246], [9.615, 1.509, 3.486], [0.767, 7.347, 9.47], [7.953, 10.41, 6.174], [6.214, 9.017, 3.782], [2.065, 5.557, 0.516], [9.673, 5.896, 0.68], [7.973, 5.096, 5.696], [1.248, 1.903, 9.275], [6.644, 1.273, 3.111], [5.443, 3.199, 1.448], [2.925, 10.563, 7.61], [8.064, 7.715, 5.595], [9.214, 6.36, 3.389], [6.394, 3.371, 7.543], [2.769, 9.743, 0.176], [1.149, 6.05, 3.256], [8.559, 8.509, 10.57], [3.483, 2.509, 7.164], [9.941, 2.004, 0.853], [2.347, 4.667, 5.079], [0.062, 10.219, 0.006], [4.32, 3.915, 9.409], [2.361, 7.421, 7.09], [9.364, 9.056, 3.058], [10.15, 9.347, 7.559], [4.502, 1.305, 10.217], [4.062, 2.381, 3.992], [6.852, 10.476, 8.902], [4.302, 4.906, 2.927], [9.215, 1.016, 8.892], [6.28, 7.87, 9.735], [2.617, 0.477, 4.98], [6.312, 5.956, 0.919], [9.183, 3.836, 7.935], [5.14, 8.119, 7.488], [1.623, 2.685, 3.336], [4.035, 6.681, 9.68], [10.394, 1.169, 6.304], [10.477, 6.17, 6.945], [4.006, 0.707, 2.218], [7.716, 0.24, 0.65], [10.458, 3.78, 5.375], [0.74, 8.059, 1.589], [1.921, 4.944, 8.459], [5.538, 9.58, 0.72], [1.337, 0.45, 2.286], [7.89, 2.482, 5.358], [6.343, 6.256, 3.637], [7.115, 5.612, 8.92], [0.535, 8.108, 4.833], [4.682, 5.648, 7.42], [7.698, 4.149, 2.441], [10.409, 3.899, 2.63], [3.953, 7.289, 4.908]], "Zn": [[9.798, 7.883, 6.279], [6.402, 10.174, 2.329], [2.01, 6.757, 4.922], [2.9, 6.093, 2.221], [6.209, 9.728, 7.186], [8.081, 9.286, 4.486], [6.732, 0.952, 5.086], [3.017, 1.353, 8.948], [8.209, 2.24, 2.261], [7.859, 6.563, 10.557], [10.075, 8.788, 9.402], [9.196, 9.783, 1.347], [5.031, 7.401, 0.629]]}}, "run_times": ["melt and quench on the learned potential PET-MAD-S 1.6 (with VASP's single points, to correct its pressure), 6 runs (100 to 102 atoms): 4,156 to 5,986 s each on 4 vCPUs (AMD EPYC, Intel Xeon).", "r²SCAN+rVV10 relaxation in VASP, 6 runs (100 to 102 atoms): 501 to 1,098 s each on 16 vCPUs (AMD EPYC, Intel Xeon).", "r²SCAN response to a field in VASP, 4 runs (100 to 102 atoms): 1,150 to 2,281 s each on 16 vCPUs (AMD EPYC).", "r²SCAN+rVV10 force constants in VASP, 4 runs (100 to 102 atoms): 1,065 to 1,256 s each on 16 vCPUs (AMD EPYC, Intel Xeon).", "r²SCAN+rVV10 elastic constants in VASP, 6 runs (100 to 102 atoms): 1,490 to 3,148 s each on 16 vCPUs (AMD EPYC, Intel Xeon).", "HSE06 levels in VASP, 4 runs (100 to 102 atoms): 110 to 272 s each on 16 vCPUs (AMD EPYC, Intel Xeon).", "r²SCAN optical spectrum in VASP, 4 runs (100 to 102 atoms): 599 to 802 s each on 16 vCPUs (AMD EPYC)."]}